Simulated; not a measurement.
{"formula": "Rb2HgNiF6", "space_group": "Fm-3m", "property": "orbital make-up of the electronic states", "method": {"name": "r²SCAN+U (U = 2.4 eV on Ni), with Löwdin's projections of the states", "program": "our DFT code", "known_error": "In our tests on eleven compounds of Cr to Ni, VASP's U, which acts on other orbitals than our DFT code's, gave the d states 1 to 9 points more of the valence edge, in one made the lowest empty state another band's, and moved the d states' centre up by up to 0.4 eV and the anion's p down by up to 0.6 in the five where those were compared, while another choice of orbitals often changes a share by 10 to 60% of itself."}, "notes": ["Our DFT code projects the states on free atoms' orbitals, made orthogonal by Löwdin's method, and our own script averages over energy, so counts and shares are approximate.", "A shell's centre is the mean energy of the middle 80% of its filled states, over all its element's atoms, and its marks are the means around their 10% and 90% points. Its count includes its share of the bonds, so a formally empty shell has one too.", "What a shell has below the lowest energy that is counted, as in the 2s bands of N, O and F, is left out, so its count can be short.", "Energies are from the valence-band top, and states are counted down to −12 eV, or −17 for Rb 4p and Hg 5d. A shell may have gaps between its marks, so its centre is a mean and needn't be a level. Weight in a distant band can pull a mark far out, and the centre too.", "The U lowers the filled states of the shell that it acts on and raises the empty ones, so these figures depend on its size.", "The shares of the highest filled and the lowest empty state are means over any states that are degenerate with them. Those within 0.3 eV can differ, since a flatter band nearby can outweigh that state.", "These states are calculated without spin–orbit coupling, which would split Hg 5d and Rb 4p.", "The remaining notes are on the crystal's structure and ground state.", "In our tests on five chlorides and bromides, the gap in r²SCAN with a U was up to 1.5 eV too narrow. We have tested no fluoride, whose gap may be several eV too narrow.", "r²SCAN+U can choose the wrong magnetic order, or give one to a crystal that really has none."], "caution": "Some of these results are doubtful; see the notes after them.", "structure": {"cell": {"a": 8.587}, "sites": [["Rb", "8c", 0.25, 0.25, 0.25], ["Hg", "4a", 0, 0, 0], ["Ni", "4b", 0.5, 0.5, 0.5], ["F", "24e", 0.2663, 0, 0]], "relaxed_in": "r²SCAN+U (U = 2.4 eV on Ni)", "starting_structure": "a calculated one from the Alexandria database"}, "values": {"filled_shells": {"Rb 4p": {"electrons_per_atom": 6.0, "centre_eV": -8.69, "lower_mark_eV": -8.8, "upper_mark_eV": -8.5}, "Hg 5d": {"electrons_per_atom": 9.9, "centre_eV": -4.69, "lower_mark_eV": -6.1, "upper_mark_eV": -1.9}, "Ni 3d": {"electrons_per_atom": 8.1, "centre_eV": -2.07, "lower_mark_eV": -4.7, "upper_mark_eV": -0.7}, "F 2p": {"electrons_per_atom": 5.8, "centre_eV": -3.04, "lower_mark_eV": -5.3, "upper_mark_eV": -1.6}}, "shares_within_0.3_eV_of_the_valence_band_top_percent": {"F 2p": 59, "Ni 3d": 25, "Hg 5d": 15, "the rest": 1}, "shares_within_0.3_eV_of_the_conduction_band_bottom_percent": {"F 2p": 10, "the rest": 89}, "shares_of_the_highest_filled_state_percent": {"F 2p": 60, "Ni 3d": 24, "Hg 5d": 16, "the rest": 1}, "shares_of_the_lowest_empty_state_percent": {"F 2p": 7, "the rest": 93}}, "ground_state": {"method": "r²SCAN+U", "program": "our DFT code", "energy_above_hull_meV_per_atom": 0, "magnetic_order": "antiferromagnetic"}, "notes_on_the_results": {"notes": ["The highest energy at which Rb 4p holds most of the states is −8.51 eV, and the next band begins 2.00 eV above that.", "The rest of the states lies in shells that aren't named, such as most elements' outer s, or in no orbital, as between the atoms. At the conduction-band bottom it is so large that the named shells are a poor description. Most metals' empty p shells aren't projected on, so their neighbours' counts and shares take in part of that weight."]}, "run_times": {"this_property": ["Our DFT code, r²SCAN+U single point with density of states (20 atoms, 48 k-points, 567-point k-mesh for the density of states, spin-polarised): 56 s on 16 vCPUs (Intel Xeon)."]}}